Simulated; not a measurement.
{"formula": "B6O", "space_group": "R-3m", "property": "the elastic constants, and the bulk, shear and Young's moduli", "method": {"name": "small strains, starting from the crystal as relaxed in revTPSS", "program": "VASP 6.6.1", "run_in": "revTPSS", "as_run": ["VASP strained the relaxed crystal, in revTPSS."], "in_general": "The cell is strained slightly along each independent direction, its atoms are relaxed, and the elastic constants are read from the stresses, in the ground state's own method and magnetic order. The moduli are Hill's means for a dense polycrystal at 0 K. They say how a perfect crystal gives at first, and nothing of when it yields or breaks. Our DFT code, VASP or ABINIT gives the forces and stresses, and our own scripts fit the constants to them. Outside our DFT code they also relax the atoms, and they correct VASP's stress for its cutoff."}, "notes": ["VASP strained the relaxed crystal, in revTPSS."], "structure": {"cell": {"a": 5.373, "c": 12.268}, "sites": [["B", "18h", 0.1105, 0.8895, 0.3874], ["B", "18h", 0.1584, 0.8416, 0.1404], ["O", "6c", 0, 0, 0.1212]], "relaxed_in": "revTPSS", "starting_structure": "a measured one from the Crystallography Open Database"}, "values": {"bulk_modulus_in_GPa": 231, "shear_modulus_in_GPa": 207, "Young's_modulus_in_GPa": 479}, "notes_on_the_results": {"notes": ["Elastic constants in GPa (atoms relaxed under strains of about 1%, x along a and y in the plane of a and b): C₁₁ = 588, C₁₂ = 127, C₁₃ = 51.1, C₃₃ = 467, C₄₄ = 177, C₁₄ = 24.7.", "A polycrystal, by Hill's mean: bulk modulus 231 GPa, shear modulus 207 GPa, Young's modulus 479 GPa, Poisson's ratio 0.15."]}, "run_times": {"this_calculation": ["The learned potential PET-OMat, finite-difference Hessian to precondition DFT's relaxation, 4 runs (14 atoms): 10 to 11 s each on 4 vCPUs (Intel Xeon), summing to 41 s.", "VASP, revTPSS relaxation in a fixed cell for the elastic constants, 4 runs (14 atoms, 6×6×6 k-mesh, 3 steps): 96 s to 1.9 min each on 16 vCPUs, summing to 6.8 min.", "Together these used 1.9 vCPU-hours."]}}